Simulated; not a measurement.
{"material": "monolayer GeSe on Mo(110)", "family": "contacts to monolayer semiconductors", "design": {"channel": "GeSe", "contact": "Mo", "face": null}, "system": "monolayer GeSe on Mo(110)", "channel": "GeSe", "contact": "Mo", "contact_structure": "bcc", "contact_face": "(110)", "method": "One unstrained sheet on a slab of the contact, relaxed in r²SCAN+rVV10 by our DFT code, with 0.1 eV of Gaussian smearing, from a structure that the learned potential PET-MAD had chosen and relaxed. The free sheet's HSE06 band edges, with spin–orbit shifts from r²SCAN in VASP, are placed by the electrostatic potential at the sheet's innermost atoms. The values are the cells' weighted mean.", "check_against_measurements": {"summary": "Against published spectra of 18 monolayers on clean conductors (such as those of Bruix et al.), hole barriers were 0.20 eV off (root mean square, and 0.64 at worst), and the change from one channel to another 0.13 eV off, while three monolayer transistors' electron barriers (Xing et al. and Liu et al.) were 0.16 to 0.63 eV under the calculated ones. The change from one contact to another is much less sure: in those spectra it was 0.23 eV off, no better than predicting no change (0.20), and in devices, mostly of thicker flakes that were calculated as one sheet, it was 0.34 eV off against 0.42, a gain that rests on one laboratory's series, with only 5 of 14 large calculated changes measured at half their size or more. One more measured contact gave no result, as its relaxation didn't settle. A later comparison, with one spectrum each of MoSSe, WSSe, PtTe₂, phosphorene, arsenene and PbI₂ (such as that of Sakano et al.), was worse: their hole barriers were 0.38 eV off (0.73 for phosphorene), and a change of channel 0.41 eV, against 0.73 for predicting none. Beyond those, only the dichalcogenides of Mo and W, PtSe₂, InSe and GaSe were compared. The other properties, the metallic compounds and most of the other contacts weren't.", "properties": {"electron barrier": {"bar": "missed, with an error of 0.23 eV in a change of contact in spectra, against 0.20 for predicting no change, though it met the bar in devices and, over all the spectra, for a change of channel", "least_change_taken_as_resolved": "0.45 eV"}, "hole barrier": {"bar": "missed, with an error of 0.23 eV in a change of contact in spectra, against 0.20 for predicting no change, though it met the bar in devices and, over all the spectra, for a change of channel", "least_change_taken_as_resolved": "0.45 eV"}}, "failed": {"a barrier's change between two contacts, against spectra": "an error in a change of 0.23 eV, against a bar of 0.40 and 0.20 for predicting no change, though it beat that against devices"}}, "limits": "This is an ideal, clean and static contact to an undoped sheet, unlike a metal that is evaporated straight onto one. The free sheet's edges are moved rigidly, which leaves out the contact's screening of the gap and the mixing of their states. Barriers read from transistors can be far lower. Only pure Fe, Co and Ni have spin, and no charge density wave is looked for, though a contact's free top layer can relax into one. The sheet can shift one thin slab's work function by up to about 0.3 eV.", "caution": "Some of these results are doubtful; see the notes after them.", "definitions": "The electron barrier is the sheet's conduction edge less the Fermi level, and the hole barrier the Fermi level less its valence edge. The spacing is between the two facing planes of atoms. The work of separation parts the two without letting either relax.", "free_sheet": {"structure": "puckered", "lattice_A": [3.768, 4.628], "ionisation_energy_eV": 5.114, "electron_affinity_eV": 3.244}, "values": {"electron_barrier_eV": 1.141, "hole_barrier_eV": 0.73, "work_function_of_slab_underside_eV": 4.668, "vacuum_level_change_on_adding_sheet_eV": 0.318, "rigid_work_of_separation_J_per_m2": 4.325, "spacing_between_outer_planes_A": 2.17}, "cells": [{"contact_thickness": "4 planes", "contact_strains": [0.0171, -0.0186], "area_A2": 104.64, "weight": 0.5, "values": {"electron_barrier_eV": 1.143, "hole_barrier_eV": 0.728, "work_function_of_slab_underside_eV": 4.654, "vacuum_level_change_on_adding_sheet_eV": 0.316, "rigid_work_of_separation_J_per_m2": 4.357, "spacing_between_outer_planes_A": 2.18}, "largest_force_eV_per_A": 0.039, "structure_from_learned_potential": {"cell_A": [[0.0, 9.256, 0.0], [-11.305, -4.628, 0.0], [0.0, 0.0, 26.626]], "symbols": ["Ge", "Ge", "Se", "Se", "Ge", "Ge", "Se", "Se", "Ge", "Ge", "Se", "Se", "Ge", "Ge", "Se", "Se", "Ge", "Ge", "Se", "Se", "Ge", "Ge", "Se", "Se", "Mo", "Mo", "Mo", "Mo", "Mo", "Mo", "Mo", "Mo", "Mo", "Mo", "Mo", "Mo", "Mo", "Mo", "Mo", "Mo", "Mo", "Mo", "Mo", "Mo", "Mo", "Mo", "Mo", "Mo", "Mo", "Mo", "Mo", "Mo", "Mo", "Mo", "Mo", "Mo", "Mo", "Mo", "Mo", "Mo", "Mo", "Mo", "Mo", "Mo", "Mo", "Mo", "Mo", "Mo", "Mo", "Mo", "Mo", "Mo", "Mo", "Mo", "Mo", "Mo", "Mo", "Mo", "Mo", "Mo", "Mo", "Mo", "Mo", "Mo"], "positions_A": [[-9.558, 7.661, 15.702], [-5.808, 10.406, 18.141], [-7.815, 9.145, 18.802], [-5.988, 9.348, 15.557], [-6.438, 12.262, 15.646], [-6.03, 15.371, 18.132], [-7.857, 13.863, 18.846], [-6.562, 15.323, 15.475], [-2.444, 9.471, 15.486], [-2.315, 10.434, 19.626], [-4.128, 8.844, 19.118], [-1.985, 11.171, 17.144], [-3.63, 12.687, 15.979], [-1.695, 16.336, 18.169], [-4.168, 13.678, 18.139], [-3.195, 15.6, 15.548], [-0.758, 7.621, 15.779], [1.474, 10.461, 18.204], [-0.307, 8.84, 19.356], [1.477, 9.306, 15.623], [-0.656, 13.325, 15.814], [1.93, 15.532, 18.24], [-0.252, 14.143, 18.127], [1.859, 15.271, 15.52], [-2.284, 7.65, 13.523], [0.013, 6.153, 13.692], [-4.635, 6.188, 13.571], [-2.256, 4.628, 13.856], [0.037, 3.066, 13.524], [-6.761, 4.564, 13.516], [-4.538, 3.089, 13.598], [-2.238, 1.629, 13.447], [-0.11, 0.008, 13.631], [-8.913, 3.091, 13.718], [-6.737, 1.493, 13.564], [-4.421, 0.032, 13.599], [-9.041, -0.045, 13.52], [-6.833, -1.469, 13.652], [-9.05, -3.141, 13.646], [-2.261, 0.0, 11.384], [0.0, 7.713, 11.384], [-4.522, -1.543, 11.384], [-2.261, 6.17, 11.384], [-11.305, 0.0, 11.384], [-6.783, 6.17, 11.384], [-4.522, 4.628, 11.384], [-2.261, 3.085, 11.384], [0.0, 1.543, 11.384], [-9.044, 4.628, 11.384], [-6.783, 3.085, 11.384], [-4.522, 1.543, 11.384], [-9.044, 1.543, 11.384], [-6.783, 0.0, 11.384], [-9.044, -1.543, 11.384], [-2.261, 1.543, 9.128], [-11.305, -4.628, 9.128], [-4.522, 0.0, 9.128], [-2.261, 7.713, 9.128], [0.0, 6.17, 9.128], [-6.783, -1.543, 9.128], [-4.522, 6.17, 9.128], [-2.261, 4.628, 9.128], [0.0, 3.085, 9.128], [-9.044, -3.085, 9.128], [-6.783, 4.628, 9.128], [-4.522, 3.085, 9.128], [-9.044, 3.085, 9.128], [-6.783, 1.543, 9.128], [-9.044, 0.0, 9.128], [-2.261, 3.085, 7.0], [-11.305, -3.085, 7.0], [-4.522, 1.543, 7.0], [-2.261, 0.0, 7.0], [0.0, 7.713, 7.0], [-6.783, 0.0, 7.0], [-4.522, -1.543, 7.0], [-2.261, 6.17, 7.0], [0.0, 4.628, 7.0], [-9.044, -1.543, 7.0], [-6.783, 6.17, 7.0], [-4.522, 4.628, 7.0], [-9.044, 4.628, 7.0], [-6.783, 3.085, 7.0], [-9.044, 1.543, 7.0]]}, "structure_after_dft": {"cell_A": [[0.0, 9.256, 0.0], [-11.305, -4.628, 0.0], [0.0, 0.0, 26.626]], "symbols": ["Ge", "Ge", "Se", "Se", "Ge", "Ge", "Se", "Se", "Ge", "Ge", "Se", "Se", "Ge", "Ge", "Se", "Se", "Ge", "Ge", "Se", "Se", "Ge", "Ge", "Se", "Se", "Mo", "Mo", "Mo", "Mo", "Mo", "Mo", "Mo", "Mo", "Mo", "Mo", "Mo", "Mo", "Mo", "Mo", "Mo", "Mo", "Mo", "Mo", "Mo", "Mo", "Mo", "Mo", "Mo", "Mo", "Mo", "Mo", "Mo", "Mo", "Mo", "Mo", "Mo", "Mo", "Mo", "Mo", "Mo", "Mo", "Mo", "Mo", "Mo", "Mo", "Mo", "Mo", "Mo", "Mo", "Mo", "Mo", "Mo", "Mo", "Mo", "Mo", "Mo", "Mo", "Mo", "Mo", "Mo", "Mo", "Mo", "Mo", "Mo", "Mo"], "positions_A": [[-9.552, 7.695, 15.736], [-5.722, 10.438, 18.125], [-7.759, 9.237, 18.801], [-5.956, 9.262, 15.556], [-6.295, 12.299, 15.72], [-5.934, 15.406, 18.085], [-7.793, 13.914, 18.817], [-6.657, 15.331, 15.48], [-2.423, 9.448, 15.506], [-2.259, 10.459, 19.539], [-4.118, 8.869, 19.115], [-1.843, 11.153, 17.114], [-3.513, 12.654, 15.983], [-1.599, 16.388, 18.142], [-4.118, 13.661, 18.132], [-3.227, 15.588, 15.558], [-0.687, 7.616, 15.759], [1.527, 10.516, 18.247], [-0.186, 8.878, 19.348], [1.478, 9.25, 15.632], [-0.493, 13.606, 15.702], [1.996, 15.613, 18.192], [-0.223, 14.22, 18.127], [2.114, 15.284, 15.483], [-2.307, 7.648, 13.546], [0.055, 6.145, 13.68], [-4.646, 6.164, 13.544], [-2.301, 4.628, 13.825], [0.026, 3.065, 13.514], [-6.762, 4.579, 13.511], [-4.529, 3.081, 13.599], [-2.237, 1.618, 13.444], [-0.099, 0.009, 13.576], [-8.982, 3.129, 13.62], [-6.754, 1.514, 13.629], [-4.404, 0.041, 13.593], [-9.031, -0.038, 13.461], [-6.774, -1.482, 13.608], [-9.085, -3.097, 13.686], [-2.261, 0.0, 11.377], [0.0, 7.713, 11.377], [-4.522, -1.543, 11.377], [-2.261, 6.17, 11.377], [-11.305, 0.0, 11.377], [-6.783, 6.17, 11.377], [-4.522, 4.628, 11.377], [-2.261, 3.085, 11.377], [0.0, 1.543, 11.377], [-9.044, 4.628, 11.377], [-6.783, 3.085, 11.377], [-4.522, 1.543, 11.377], [-9.044, 1.543, 11.377], [-6.783, 0.0, 11.377], [-9.044, -1.543, 11.377], [-2.261, 1.543, 9.146], [-11.305, -4.628, 9.146], [-4.522, 0.0, 9.146], [-2.261, 7.713, 9.146], [0.0, 6.17, 9.146], [-6.783, -1.543, 9.146], [-4.522, 6.17, 9.146], [-2.261, 4.628, 9.146], [0.0, 3.085, 9.146], [-9.044, -3.085, 9.146], [-6.783, 4.628, 9.146], [-4.522, 3.085, 9.146], [-9.044, 3.085, 9.146], [-6.783, 1.543, 9.146], [-9.044, 0.0, 9.146], [-2.261, 3.085, 7.038], [-11.305, -3.085, 7.038], [-4.522, 1.543, 7.038], [-2.261, 0.0, 7.038], [0.0, 7.713, 7.038], [-6.783, 0.0, 7.038], [-4.522, -1.543, 7.038], [-2.261, 6.17, 7.038], [0.0, 4.628, 7.038], [-9.044, -1.543, 7.038], [-6.783, 6.17, 7.038], [-4.522, 4.628, 7.038], [-9.044, 4.628, 7.038], [-6.783, 3.085, 7.038], [-9.044, 1.543, 7.038]]}}, {"contact_thickness": "5 planes", "contact_strains": [0.0171, -0.0186], "area_A2": 104.64, "weight": 0.5, "values": {"electron_barrier_eV": 1.138, "hole_barrier_eV": 0.732, "work_function_of_slab_underside_eV": 4.682, "vacuum_level_change_on_adding_sheet_eV": 0.321, "rigid_work_of_separation_J_per_m2": 4.292, "spacing_between_outer_planes_A": 2.16}, "largest_force_eV_per_A": 0.032, "structure_from_learned_potential": {"cell_A": [[0.0, 9.256, 0.0], [-11.305, -4.628, 0.0], [0.0, 0.0, 28.847]], "symbols": ["Ge", "Ge", "Se", "Se", "Ge", "Ge", "Se", "Se", "Ge", "Ge", "Se", "Se", "Ge", "Ge", "Se", "Se", "Ge", "Ge", "Se", "Se", "Ge", "Ge", "Se", "Se", "Mo", "Mo", "Mo", "Mo", "Mo", "Mo", "Mo", "Mo", "Mo", "Mo", "Mo", "Mo", "Mo", "Mo", "Mo", "Mo", "Mo", "Mo", "Mo", "Mo", "Mo", "Mo", "Mo", "Mo", "Mo", "Mo", "Mo", "Mo", "Mo", "Mo", "Mo", "Mo", "Mo", "Mo", "Mo", "Mo", "Mo", "Mo", "Mo", "Mo", "Mo", "Mo", "Mo", "Mo", "Mo", "Mo", "Mo", "Mo", "Mo", "Mo", "Mo", "Mo", "Mo", "Mo", "Mo", "Mo", "Mo", "Mo", "Mo", "Mo", "Mo", "Mo", "Mo", "Mo", "Mo", "Mo", "Mo", "Mo", "Mo", "Mo", "Mo", "Mo", "Mo", "Mo", "Mo"], "positions_A": [[-9.521, 7.667, 17.928], [-5.825, 10.406, 20.351], [-7.821, 9.135, 21.015], [-5.992, 9.342, 17.789], [-6.445, 12.275, 17.875], [-6.011, 15.373, 20.363], [-7.853, 13.871, 21.067], [-6.536, 15.323, 17.711], [-2.442, 9.472, 17.727], [-2.325, 10.427, 21.848], [-4.125, 8.836, 21.3], [-1.962, 11.184, 19.368], [-3.621, 12.69, 18.2], [-1.682, 16.36, 20.395], [-4.171, 13.661, 20.366], [-3.19, 15.601, 17.784], [-0.748, 7.626, 18.008], [1.483, 10.478, 20.454], [-0.302, 8.845, 21.603], [1.486, 9.311, 17.855], [-0.638, 13.324, 18.042], [1.924, 15.529, 20.463], [-0.253, 14.149, 20.354], [1.867, 15.28, 17.747], [-2.283, 7.653, 15.759], [0.016, 6.15, 15.929], [-4.63, 6.19, 15.811], [-2.248, 4.628, 16.096], [0.042, 3.06, 15.761], [-6.761, 4.569, 15.753], [-4.537, 3.089, 15.834], [-2.235, 1.63, 15.684], [-0.105, 0.006, 15.871], [-8.911, 3.098, 15.953], [-6.734, 1.492, 15.803], [-4.417, 0.033, 15.841], [-9.041, -0.042, 15.76], [-6.837, -1.47, 15.897], [-9.057, -3.14, 15.875], [-2.261, 0.0, 13.616], [0.0, 7.713, 13.616], [-4.522, -1.543, 13.616], [-2.261, 6.17, 13.616], [-11.305, 0.0, 13.616], [-6.783, 6.17, 13.616], [-4.522, 4.628, 13.616], [-2.261, 3.085, 13.616], [0.0, 1.543, 13.616], [-9.044, 4.628, 13.616], [-6.783, 3.085, 13.616], [-4.522, 1.543, 13.616], [-9.044, 1.543, 13.616], [-6.783, 0.0, 13.616], [-9.044, -1.543, 13.616], [-2.261, 1.543, 11.38], [-11.305, -4.628, 11.38], [-4.522, 0.0, 11.38], [-2.261, 7.713, 11.38], [0.0, 6.17, 11.38], [-6.783, -1.543, 11.38], [-4.522, 6.17, 11.38], [-2.261, 4.628, 11.38], [0.0, 3.085, 11.38], [-9.044, -3.085, 11.38], [-6.783, 4.628, 11.38], [-4.522, 3.085, 11.38], [-9.044, 3.085, 11.38], [-6.783, 1.543, 11.38], [-9.044, 0.0, 11.38], [-2.261, 3.085, 9.125], [-11.305, -3.085, 9.125], [-4.522, 1.543, 9.125], [-2.261, 0.0, 9.125], [0.0, 7.713, 9.125], [-6.783, 0.0, 9.125], [-4.522, -1.543, 9.125], [-2.261, 6.17, 9.125], [0.0, 4.628, 9.125], [-9.044, -1.543, 9.125], [-6.783, 6.17, 9.125], [-4.522, 4.628, 9.125], [-9.044, 4.628, 9.125], [-6.783, 3.085, 9.125], [-9.044, 1.543, 9.125], [-2.261, 4.628, 7.0], [0.0, 3.085, 7.0], [-4.522, 3.085, 7.0], [-2.261, 1.543, 7.0], [0.0, 0.0, 7.0], [-6.783, 1.543, 7.0], [-4.522, 0.0, 7.0], [-2.261, 7.713, 7.0], [0.0, 6.17, 7.0], [-9.044, 0.0, 7.0], [-6.783, -1.543, 7.0], [-4.522, 6.17, 7.0], [-9.044, -3.085, 7.0], [-6.783, 4.628, 7.0], [-9.044, 3.085, 7.0]]}, "structure_after_dft": {"cell_A": [[0.0, 9.256, 0.0], [-11.305, -4.628, 0.0], [0.0, 0.0, 28.847]], "symbols": ["Ge", "Ge", "Se", "Se", "Ge", "Ge", "Se", "Se", "Ge", "Ge", "Se", "Se", "Ge", "Ge", "Se", "Se", "Ge", "Ge", "Se", "Se", "Ge", "Ge", "Se", "Se", "Mo", "Mo", "Mo", "Mo", "Mo", "Mo", "Mo", "Mo", "Mo", "Mo", "Mo", "Mo", "Mo", "Mo", "Mo", "Mo", "Mo", "Mo", "Mo", "Mo", "Mo", "Mo", "Mo", "Mo", "Mo", "Mo", "Mo", "Mo", "Mo", "Mo", "Mo", "Mo", "Mo", "Mo", "Mo", "Mo", "Mo", "Mo", "Mo", "Mo", "Mo", "Mo", "Mo", "Mo", "Mo", "Mo", "Mo", "Mo", "Mo", "Mo", "Mo", "Mo", "Mo", "Mo", "Mo", "Mo", "Mo", "Mo", "Mo", "Mo", "Mo", "Mo", "Mo", "Mo", "Mo", "Mo", "Mo", "Mo", "Mo", "Mo", "Mo", "Mo", "Mo", "Mo", "Mo"], "positions_A": [[-9.42, 7.695, 17.927], [-5.562, 10.565, 20.194], [-7.577, 9.534, 21.11], [-5.943, 9.229, 17.784], [-6.204, 12.31, 17.988], [-5.758, 15.418, 20.318], [-7.688, 14.017, 21.068], [-6.5, 15.308, 17.737], [-2.479, 9.409, 17.774], [-2.084, 10.614, 21.669], [-3.975, 9.063, 21.289], [-1.644, 11.195, 19.214], [-3.398, 12.636, 18.156], [-1.475, 16.441, 20.392], [-4.058, 13.569, 20.353], [-3.15, 15.574, 17.79], [-0.638, 7.639, 17.978], [1.639, 10.6, 20.455], [-0.064, 8.951, 21.55], [1.532, 9.285, 17.858], [-0.358, 13.721, 17.9], [2.137, 15.81, 20.362], [-0.039, 14.293, 20.321], [2.322, 15.344, 17.692], [-2.292, 7.66, 15.769], [0.073, 6.173, 15.9], [-4.622, 6.171, 15.797], [-2.282, 4.633, 16.023], [0.032, 3.078, 15.765], [-6.769, 4.594, 15.747], [-4.533, 3.072, 15.835], [-2.239, 1.617, 15.69], [-0.101, 0.011, 15.816], [-8.992, 3.159, 15.841], [-6.77, 1.515, 15.911], [-4.409, 0.024, 15.818], [-9.056, -0.03, 15.711], [-6.798, -1.511, 15.86], [-9.122, -3.103, 15.86], [-2.261, 0.0, 13.612], [0.0, 7.713, 13.612], [-4.522, -1.543, 13.612], [-2.261, 6.17, 13.612], [-11.305, 0.0, 13.612], [-6.783, 6.17, 13.612], [-4.522, 4.628, 13.612], [-2.261, 3.085, 13.612], [0.0, 1.543, 13.612], [-9.044, 4.628, 13.612], [-6.783, 3.085, 13.612], [-4.522, 1.543, 13.612], [-9.044, 1.543, 13.612], [-6.783, 0.0, 13.612], [-9.044, -1.543, 13.612], [-2.261, 1.543, 11.395], [-11.305, -4.628, 11.395], [-4.522, 0.0, 11.395], [-2.261, 7.713, 11.395], [0.0, 6.17, 11.395], [-6.783, -1.543, 11.395], [-4.522, 6.17, 11.395], [-2.261, 4.628, 11.395], [0.0, 3.085, 11.395], [-9.044, -3.085, 11.395], [-6.783, 4.628, 11.395], [-4.522, 3.085, 11.395], [-9.044, 3.085, 11.395], [-6.783, 1.543, 11.395], [-9.044, 0.0, 11.395], [-2.261, 3.085, 9.159], [-11.305, -3.085, 9.159], [-4.522, 1.543, 9.159], [-2.261, 0.0, 9.159], [0.0, 7.713, 9.159], [-6.783, 0.0, 9.159], [-4.522, -1.543, 9.159], [-2.261, 6.17, 9.159], [0.0, 4.628, 9.159], [-9.044, -1.543, 9.159], [-6.783, 6.17, 9.159], [-4.522, 4.628, 9.159], [-9.044, 4.628, 9.159], [-6.783, 3.085, 9.159], [-9.044, 1.543, 9.159], [-2.261, 4.628, 7.049], [0.0, 3.085, 7.049], [-4.522, 3.085, 7.049], [-2.261, 1.543, 7.049], [0.0, 0.0, 7.049], [-6.783, 1.543, 7.049], [-4.522, 0.0, 7.049], [-2.261, 7.713, 7.049], [0.0, 6.17, 7.049], [-9.044, 0.0, 7.049], [-6.783, -1.543, 7.049], [-4.522, 6.17, 7.049], [-9.044, -3.085, 7.049], [-6.783, 4.628, 7.049], [-9.044, 3.085, 7.049]]}}], "notes_on_the_results": {"notes": ["in the first cell, the atoms of the sheet's lowest plane lie from 1.89 to 3.52 Å over the contact's top plane, and the barriers are means over places that differ by up to 0.60 eV", "in the second cell, the atoms of the sheet's lowest plane lie from 1.87 to 3.39 Å over the contact's top plane, and the barriers are means over places that differ by up to 0.61 eV", "a bond in the sheet has changed by over 10%, so the barriers only say where the free sheet's edges would lie"]}, "run_times": ["starting structure from the learned potential PET-MAD, 2 runs (84 to 99 atoms): 72 to 83 s each on 16 vCPUs (AMD EPYC).", "r²SCAN+rVV10 relaxation in our DFT code (84 atoms): 1,040 s on 16 vCPUs (AMD EPYC).", "r²SCAN+rVV10 single point in our DFT code, 2 runs (84 to 99 atoms): 118 to 230 s each on 60 vCPUs (AMD EPYC).", "r²SCAN+rVV10 single points on the whole and its two parts in our DFT code (84 atoms): 251 s on 16 vCPUs (AMD EPYC).", "r²SCAN+rVV10 relaxation in our DFT code (99 atoms): 879 s on 60 vCPUs (AMD EPYC).", "r²SCAN+rVV10 single points on the whole and its two parts in our DFT code (99 atoms): 154 s on 60 vCPUs (AMD EPYC)."]}